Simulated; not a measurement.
{"formula": "Cs4Cd3F10", "space_group": "I4/mmm", "property": "electric field gradients and quadrupole couplings", "method": {"name": "r²SCAN", "program": "dft", "known_error": "In our tests on 74 crystals, 83 quadrupole couplings of various elements lay typically 10% from the measured ones, and within 25% four times in five, though small ones can be far off."}, "notes": ["The gradients are for atoms at rest. Vzz is the tensor's principal value of largest size. A coupling is the size of eQVzz/h, for the isotope's tabulated quadrupole moment Q (Stone, IAEA, INDC(NDS)-0833, 2021). A site's number counts its element's sites in the structure's order.", "The remaining notes are on the crystal's structure and ground state.", "The gap of a halide in r²SCAN is typically 25 to 35% too narrow, by our tests."], "structure": {"cell": {"a": 4.48, "c": 32.597}, "sites": [["Cs", "4e", 0, 0, 0.2967], ["Cs", "4e", 0, 0, 0.4317], ["Cd", "2a", 0, 0, 0], ["Cd", "4e", 0, 0, 0.1375], ["F", "4c", 0, 0.5, 0], ["F", "4e", 0, 0, 0.0686], ["F", "4e", 0, 0, 0.2052], ["F", "8g", 0, 0.5, 0.137]], "relaxed_in": "r²SCAN", "starting_structure": "a calculated one from the Alexandria database"}, "values": {"sites": {"Cs1": {"Vzz_1e21_V_per_m2": -2.06, "asymmetry": 0.0, "Vzz_axis": "along c (towards a neighbouring F)", "isotope": "133Cs", "quadrupole_coupling_size_MHz": 0.171, "highest_NQR_line_MHz": 0.037}, "Cs2": {"Vzz_1e21_V_per_m2": 0.32, "asymmetry": 0.0, "Vzz_axis": "along c", "isotope": "133Cs", "quadrupole_coupling_size_MHz": 0.026, "highest_NQR_line_MHz": 0.006}, "Cd1": {"Vzz_1e21_V_per_m2": -0.21, "asymmetry": 0.0}, "Cd2": {"Vzz_1e21_V_per_m2": -2.16, "asymmetry": 0.0}, "F1": {"Vzz_1e21_V_per_m2": 8.76, "asymmetry": 0.0}, "F2": {"Vzz_1e21_V_per_m2": 8.79, "asymmetry": 0.0}, "F3": {"Vzz_1e21_V_per_m2": 4.91, "asymmetry": 0.0}, "F4": {"Vzz_1e21_V_per_m2": 8.29, "asymmetry": 0.02}}}, "ground_state": {"method": "r²SCAN", "program": "dft", "energy_above_hull_meV_per_atom": 0, "magnetic_order": "none"}, "run_times": {"this_property": ["r²SCAN single point with electric field gradients (17 atoms, 144 k-points): 24 s on 4 vCPUs (Intel Xeon)."]}}